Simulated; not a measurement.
{"formula": "TiSn9O20", "space_group": "C2/m", "property": "point defect", "of": {"defect": "Sn vacancy", "site": ["Sn", "4i", 0.4012, 0, 0.9022]}, "method": {"name": "HSE06 supercell at one k-point, with the atoms held where r²SCAN left them after a search in PBEsol, and corrected for its size", "program": "VASP 6.6.1, with our DFT code for the band gap and the permittivities, and pydefect 0.10.1 for the correction", "known_error": "This sort of defect wasn't checked systematically, but donors' levels deeper than 0.1 eV were 0.3 eV from measured ones on average, and anion vacancies' 0.5 eV; it binds localised holes less deeply than our study in r²SCAN, by up to 2 eV in the widest gaps."}, "notes": ["At a charge of −2 or above, the vacancy's holes can bond the anions around it in many ways. So further starting structures brought those anions together, or moved one towards the empty site. The most promising new structures, if any, were also relaxed in r²SCAN, and count where it finds them clearly lower. A still lower one isn't ruled out.", "But for a few atoms, the crystal's cell is nearly 5 copies of a smaller one. The smaller cell's bands and phonon branches are folded into this one's zone, so a gap may be direct, or a state or mode lie at Γ, only by that folding.", "Only the nearest neighbours are listed, so longer bonds may be left out.", "In such a compound of Ti, HSE06's gap may be too wide as well as too narrow, and the levels' depths err with it.", "The remaining notes are on the crystal's structure and ground state.", "The gap in r²SCAN is typically 20 to 30% too narrow, by our tests."], "caution": "Some of these results are doubtful; see the notes after them.", "values": {"host_band_gap_eV": 3.27, "stable_charges": null, "transition_levels": [{"charges": "+3/+2", "above_valence_band_eV": null, "below_conduction_band_eV": null}, {"charges": "+2/+1", "above_valence_band_eV": null, "below_conduction_band_eV": null}, {"charges": "+1/0", "above_valence_band_eV": 1.04, "below_conduction_band_eV": 2.23}, {"charges": "0/-1", "above_valence_band_eV": 1.51, "below_conduction_band_eV": 1.76}, {"charges": "-1/-3", "above_valence_band_eV": 1.95, "below_conduction_band_eV": 1.32}, {"charges": "-3/-4", "above_valence_band_eV": 2.09, "below_conduction_band_eV": 1.18}]}, "structure": {"cell": {"a": 14.379, "b": 6.705, "c": 7.425, "beta": 92.48}, "sites": [["Ti", "2a", 0, 0, 0], ["Sn", "2c", 0, 0, 0.5], ["Sn", "4i", 0.1976, 0, 0.1988], ["Sn", "4i", 0.1994, 0, 0.7015], ["Sn", "4i", 0.3992, 0, 0.4013], ["Sn", "4i", 0.4012, 0, 0.9022], ["O", "4g", 0, 0.2987, 0], ["O", "4i", 0.0565, 0, 0.2469], ["O", "4i", 0.1329, 0, 0.9428], ["O", "4i", 0.2599, 0, 0.4554], ["O", "4i", 0.338, 0, 0.1451], ["O", "4i", 0.4618, 0, 0.6567], ["O", "8j", 0.1009, 0.1946, 0.5952], ["O", "8j", 0.1999, 0.3056, 0.1976]], "relaxed_in": "r²SCAN", "starting_structure": "a calculated one from the Materials Project"}, "ground_state": {"method": "r²SCAN", "program": "our DFT code", "energy_above_hull_meV_per_atom": 11, "magnetic_order": "none"}, "notes_on_the_results": {"notes": ["Charges from +4 to −4 were calculated, in a supercell of 90 atoms whose images lie 10.0 Å apart. There, at one mean-value k-point, away from Γ, VASP relaxed 87 defect structures with PBEsol, and then, with r²SCAN, the best at each charge that the defect held. A relaxation stops, often at its first step in the second functional, once it is predicted to gain under 4 meV more in the first or 8 meV in the second, and that gain is counted. One that runs out of steps may have up to 50 meV left. The size correction (after Kumagai and Oba) uses a static permittivity of 12.7 to 17.0 by axis. Of three sites it is on the one that is lowest at a charge of −4, by 0.04 and 0.16 eV in PBEsol. Its other charges were started only there, and on another site its levels may differ. Of the five sites that Sn has, only three were calculated.", "VASP then ran HSE06 on ten of the defect's structures and on the perfect cell, with the atoms held. Those are the states that were stable in r²SCAN or might become so, and the hybrid hasn't tested any other charge. The valence-band top is the perfect cell's highest level, moved by r²SCAN's step from its k-point to the true top, and the gap of 3.3 eV is HSE06's by our DFT code. These values leave out spin–orbit coupling, which hardly changes the ground state's gap.", "The study in r²SCAN has these doubts. At a charge of +3, but for the move of the valence-band top to HSE06's, holes are bound hardly more deeply than in the perfect crystal, if at all, and may lie on the host. So that charge isn't counted. The closed shell at a charge of +2 came out unstable beside a stable open one, from whose structure it wasn't started. So a lower form or spin of it may have been missed, and its energy and levels aren't settled. By this method a hole also traps itself in the perfect crystal, by 0.32 eV, so no more than the rest of its depth binds it to the defect. Whether a charge more positive than +2 is stable isn't known, since that turns on an energy that this method can't give. The hybrid ran only on its structures, so a level beside a charge of +3 and +2 isn't settled here either.", "As the Fermi level rises through the gap, the defect's charge seems to go from +3 to +2, then +1, then 0, then −1, then −3, then −4. (+3/+2) isn't settled, and came out 0.60 eV above the valence-band top and 2.67 eV below the conduction-band bottom. (+2/+1) isn't settled, and came out 0.97 eV above the valence-band top and 2.30 eV below the conduction-band bottom. (+1/0) lies 1.04 eV above the valence-band top and 2.23 eV below the conduction-band bottom. (0/−1) lies 1.51 eV above the valence-band top and 1.76 eV below the conduction-band bottom. (−1/−3) lies 1.95 eV above the valence-band top and 1.32 eV below the conduction-band bottom. It takes more than one electron at once (negative U), and there the charge −2 lies 0.68 eV higher. (−3/−4) lies 2.09 eV above the valence-band top and 1.18 eV below the conduction-band bottom.", "Counting from the valence-band top, the study from r²SCAN's energies, in the same gap, has (+3/+1) at 0.77 eV; (+1/0) at 1.36 eV; (0/−1) at 1.43 eV; (−1/−3) unsettled at 1.77 eV; (−3/−4) at 2.28 eV. That study's energy at a charge of −3 isn't plain r²SCAN's, whose self-interaction tends to spread a carrier. The trapped hole's energy is taken from its orbital, as calculated in the same structure without that carrier. Not all of that study's levels are settled.", "At a charge of −4, its 6 nearest O (at first 2.06 Å away) move about 0.15 Å outwards. At a charge of −3, with one unpaired electron and 79% of the atoms' spin on one O, its 6 nearest O (at first 2.06 Å away) move by up to 0.3 Å outwards. At a charge of −1, with one unpaired electron and 89% of the atoms' spin on two O, one O atom nearby moves 1.2 Å, and then has 1 O at 1.35 Å. At a charge of 0, one O atom nearby moves 1.9 Å, into the empty site, and then has 2 O at 1.47 Å. At a charge of +1, with one unpaired electron and 81% of the atoms' spin on two O, one O atom nearby moves 2.7 Å, into the empty site, and then has 2 O at 1.41 to 1.47 Å.", "At a charge of −1, HSE06 leaves a force of 1.7 eV/Å, net of any in the perfect cell, on an atom, so that state might gain up to some tenths of an eV by relaxing. With self-interaction taken out, the study in r²SCAN traps a hole 2.28 eV from the valence-band top, at a charge of −3. Methods can differ by half an eV or more on such a carrier, even on one structure."]}, "run_times": {"this_property": ["Our DFT code, r²SCAN single point (30 atoms, 36 k-points): 18 s on 4 vCPUs (Intel Xeon).", "Our DFT code, HSE06 single point (30 atoms, 36 k-points): 89 s on 16 vCPUs (AMD EPYC).", "Our DFT code, r²SCAN single point with band energies (30 atoms, 50 k-points, bands at 4 k-points): 29 s on 4 vCPUs (Intel Xeon Platinum 8488C).", "Our DFT code, r²SCAN DFPT Γ-point phonons, permittivity and Born charges with their ground state (30 atoms, 48 k-points, further k-points of its own for the field's response): 3.4 min on 16 vCPUs (AMD EPYC).", "pydefect, finite-size charge corrections, 101 runs: 2 to 7 s each on 4 vCPUs, summing to 5.1 min.", "Its runs, timed or not, include those on the perfect crystal, and the semilocal search for the defect's structures."]}}